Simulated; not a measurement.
{"formula": "Li2Mg3Cl8", "space_group": "C2/m", "property": "electric field gradients and quadrupole couplings", "method": {"name": "r²SCAN", "program": "dft", "known_error": "In our tests on 74 crystals, 83 quadrupole couplings of various elements lay typically 10% from the measured ones, and within 25% four times in five, though small ones can be far off."}, "notes": ["The gradients are for atoms at rest. Vzz is the tensor's principal value of largest size. A coupling is the size of eQVzz/h, for the isotope's tabulated quadrupole moment Q (Stone, IAEA, INDC(NDS)-0833, 2021). A site's number counts its element's sites in the structure's order.", "The remaining notes are on the crystal's structure and ground state.", "The gap of a halide in r²SCAN is typically 25 to 35% too narrow, by our tests."], "structure": {"cell": {"a": 12.055, "b": 7.237, "c": 6.348, "beta": 95.58}, "sites": [["Li", "4i", 0.2871, 0, 0.9385], ["Mg", "2a", 0, 0, 0], ["Mg", "4h", 0, 0.2553, 0.5], ["Cl", "4i", 0.1111, 0, 0.3482], ["Cl", "4i", 0.3841, 0, 0.6302], ["Cl", "8j", 0.123, 0.2361, 0.8504]], "relaxed_in": "r²SCAN", "starting_structure": "a calculated one from the Alexandria database"}, "values": {"sites": {"Li": {"Vzz_1e21_V_per_m2": 0.024, "asymmetry": 0.2, "isotope": "7Li", "quadrupole_coupling_size_MHz": 0.023, "highest_NQR_line_MHz": 0.012}, "Mg1": {"Vzz_1e21_V_per_m2": -0.32, "asymmetry": 0.49, "isotope": "25Mg", "quadrupole_coupling_size_MHz": 1.55, "highest_NQR_line_MHz": 0.447}, "Mg2": {"Vzz_1e21_V_per_m2": 0.53, "asymmetry": 0.32, "isotope": "25Mg", "quadrupole_coupling_size_MHz": 2.54, "highest_NQR_line_MHz": 0.747}, "Cl1": {"Vzz_1e21_V_per_m2": -2.47, "asymmetry": 0.35, "Vzz_axis": "at 47° to its shortest bond (to Mg)", "isotope": "35Cl", "quadrupole_coupling_size_MHz": 4.88, "highest_NQR_line_MHz": 2.49}, "Cl2": {"Vzz_1e21_V_per_m2": -7.03, "asymmetry": 0.1, "Vzz_axis": "at 73° to its shortest bond (to Li)", "isotope": "35Cl", "quadrupole_coupling_size_MHz": 13.9, "highest_NQR_line_MHz": 6.95}, "Cl3": {"Vzz_1e21_V_per_m2": -4.59, "asymmetry": 0.17, "Vzz_axis": "at 82° to its shortest bond (to Mg)", "isotope": "35Cl", "quadrupole_coupling_size_MHz": 9.07, "highest_NQR_line_MHz": 4.56}}}, "ground_state": {"method": "r²SCAN", "program": "dft", "energy_above_hull_meV_per_atom": 14, "magnetic_order": "none"}, "notes_on_the_results": {"notes": ["By Löwdin's projections, Cl1's p orbital along the axis of Vzz holds 1.93 electrons, and the two across it 1.90 each on average; Cl2's p orbital along the axis of Vzz holds 1.98 electrons, and the two across it 1.90 each on average; Cl3's p orbital along the axis of Vzz holds 1.95 electrons, and the two across it 1.91 each on average. These counts move charge from anions to cations, so they compare only between sites with like neighbours, and to about 0.03 electron. In our tests an imbalance of under 0.2 electron followed the gradient poorly."]}, "run_times": {"this_property": ["r²SCAN single point with electric field gradients (13 atoms, 144 k-points): 16 s on 4 vCPUs (Intel Xeon).", "r²SCAN single point (13 atoms, 144 k-points): 32 s on 4 vCPUs (Intel Xeon).", "Together these used 3.2 vCPU-minutes."]}}